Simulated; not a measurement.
{"formula": "Ba3SrMo2O9", "space_group": "P-3m1", "property": "a calculation that gave no result", "of": {"calculation": "the spins' linear response", "settings": {"transition": "Néel", "functional": "r2SCAN"}}, "method": {"name": "the spins' linear response, for the crystal as relaxed in r²SCAN+U (U = 2.7 eV on Mo)", "program": "dft"}, "notes": ["The remaining notes are on the crystal's structure and ground state.", "The gap in r²SCAN+U may be too narrow, but a U on Mo or W can also open a gap in a crystal that is really a metal.", "r²SCAN+U can choose the wrong magnetic order, or give one to a crystal that really has none.", "A U can give moments to a compound with one d electron that really has none, as it does the metal SrVO₃, and VO₂, whose ions really pair."], "caution": "The crystal's structure or ground state is in some doubt; see the notes after the results.", "structure": {"cell": {"a": 5.96, "c": 7.452}, "sites": [["Ba", "1a", 0, 0, 0], ["Ba", "2d", "1/3", "2/3", 0.3006], ["Sr", "1b", 0, 0, 0.5], ["Mo", "2d", "1/3", "2/3", 0.8373], ["O", "3e", 0.5, 0, 0], ["O", "6i", 0.1787, 0.8213, 0.7034]], "relaxed_in": "r²SCAN+U (U = 2.7 eV on Mo)", "starting_structure": "a calculated one from the Alexandria database"}, "ground_state": {"method": "r²SCAN+U", "program": "dft", "energy_above_hull_meV_per_atom": 35, "magnetic_order": "antiferromagnetic"}, "notes_on_the_results": {"notes": ["The calculation in r²SCAN gave no ordering temperature. The response leaves out the U with which the crystal was relaxed. In this calculation its electrons settled in a metallic state, which is probably not their lowest, so there are no values.", "The remaining notes are on the crystal's structure and ground state.", "Started from a learned potential's guess instead, DFT relaxes the crystal into another form, with space group C2 and 15.29 Å³ per atom, which is 13 meV per atom lower, and which the energy above the hull doesn't count."]}, "run_times": {"this_calculation": ["r²SCAN single point (30 atoms, 50 k-points, spin-polarised, light settings): 22 s on 16 vCPUs (AMD EPYC)."]}}